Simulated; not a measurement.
{"series": "One layer on GaSe-type In₂SSe (S–In–In–Se from the bottom), antiparallel, on a common lattice", "what_changes": "the upper layer", "about": "These values are gathered from the members' own records, and the series may have further members that aren't given here. A pair of members is compared in the methods that have both. The methods disagree on it if two put it in opposite orders, each by more than any stated margin, and it's otherwise too close to tell if one is within that margin. Signs are counted likewise. A percentage is null where the mean size is within the margin. Agreement between methods doesn't show that they're right.", "quantities": [{"quantity": "the barrier to sliding out of the lower hollow, in meV per cell"}, {"quantity": "the binding energy, in meV/Å²"}, {"quantity": "the spacing in the lower hollow, in Å", "methods_and_checks": ["Plane-wave PAW DFT in VASP, for free-standing layers with static nuclei, each in its method's own structure. Any values in HSE06 or the RPA are instead single points on the r²SCAN+rVV10 structures. Each layer's type of structure is assumed, and it may never have been made in that form. r²SCAN+rVV10's steps are 10% off measured ones in bilayers and 20% in thicker stacks, for BN and dichalcogenides. It puts MoS₂'s above those of WS₂, MoSe₂ and WSe₂, where the one study of all four puts it lowest. Barriers, binding energies and gaps weren't checked against measurements, and the one wall's width that was is 51% too large. "], "members": [{"member": "GaSe-type In₂SSe (Se–In–In–S from the bottom)", "r²SCAN+rVV10": 3.18, "LDA": 2.855}, {"member": "GaSe-type In₂SSe (S–In–In–Se from the bottom)", "r²SCAN+rVV10": 3.109, "LDA": 2.765}], "agreement": {"margin": 0.005, "all methods": {"on_each_member's_sign": {"agree": 2, "disagree": 0}, "on_each_pair's_order": {"agree": 1, "disagree": 0}}, "LDA against r²SCAN+rVV10": {"on_each_member's_sign": {"agree": 2, "disagree": 0}, "on_each_pair's_order": {"agree": 1, "disagree": 0}, "mean_difference": -0.335, "mean_absolute_difference_as_percent_of_the_mean_size": 10.6, "mean_absolute_difference_in_changes_between_members_as_percent_of_their_mean_size": 26.8}}}, {"quantity": "the gap in the hollow that is lower in r²SCAN+rVV10, in eV", "methods_and_checks": ["Plane-wave PAW DFT in VASP, for free-standing layers with static nuclei, each in its method's own structure. Any values in HSE06 or the RPA are instead single points on the r²SCAN+rVV10 structures. Each layer's type of structure is assumed, and it may never have been made in that form. r²SCAN+rVV10's steps are 10% off measured ones in bilayers and 20% in thicker stacks, for BN and dichalcogenides. It puts MoS₂'s above those of WS₂, MoSe₂ and WSe₂, where the one study of all four puts it lowest. Barriers, binding energies and gaps weren't checked against measurements, and the one wall's width that was is 51% too large. "], "members": [{"member": "GaSe-type In₂SSe (Se–In–In–S from the bottom)", "r²SCAN+rVV10": 1.66, "LDA": 1.194, "HSE06": 2.039}, {"member": "GaSe-type In₂SSe (S–In–In–Se from the bottom)", "r²SCAN+rVV10": 1.67, "LDA": 1.227, "HSE06": 2.06}], "agreement": {"margin": 0.02, "all methods": {"on_each_member's_sign": {"agree": 2, "disagree": 0}, "on_each_pair's_order": {"agree": 0, "disagree": 0, "too_close_to_tell": 1}}, "LDA against r²SCAN+rVV10": {"on_each_member's_sign": {"agree": 2, "disagree": 0}, "on_each_pair's_order": {"agree": 0, "disagree": 0, "too_close_to_tell": 1}, "mean_difference": -0.454, "mean_absolute_difference_as_percent_of_the_mean_size": 27.3, "mean_absolute_difference_in_changes_between_members_as_percent_of_their_mean_size": null}, "HSE06 against r²SCAN+rVV10": {"on_each_member's_sign": {"agree": 2, "disagree": 0}, "on_each_pair's_order": {"agree": 0, "disagree": 0, "too_close_to_tell": 1}, "mean_difference": 0.385, "mean_absolute_difference_as_percent_of_the_mean_size": 23.1, "mean_absolute_difference_in_changes_between_members_as_percent_of_their_mean_size": null}}}]}